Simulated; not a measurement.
{"formula": "InGaAs2", "space_group": "P-4m2", "property": "self-trapping of a carrier as a small polaron", "of": {"carrier": "electron"}, "method": {"name": "r²SCAN+rVV10 supercell at one k-point, searched from several distortions in PBEsol, with the carrier's self-interaction avoided by taking its energy from an orbital of the distorted, neutral cell and its forces from a run with a twentieth of it", "program": "VASP 6.6.1, with our DFT code for the permittivities", "known_error": "In 34 cases in oxides and halides, of which only three were free holes, it agreed with measurement on whether a carrier traps itself."}, "notes": ["A starting distortion around a single atom was calculated for Ga and In, and for no other element."], "caution": "The crystal's structure or ground state is in some doubt; see the notes after the results.", "values": {"trapping_energy_eV": 0.0}, "structure": {"cell": {"a": 4.136, "c": 5.898}, "sites": [["In", "1a", 0, 0, 0], ["Ga", "1c", 0.5, 0.5, 0.5], ["As", "2g", 0, 0.5, 0.2702]], "relaxed_in": "r²SCAN+rVV10", "starting_structure": "a calculated one from the Materials Project"}, "ground_state": {"method": "r²SCAN+rVV10", "program": "our DFT code", "energy_above_hull_meV_per_atom": 23, "magnetic_order": "none"}, "notes_on_the_results": {"notes": ["The supercell has 48 atoms, and its images lie 11.0 Å apart. In that cell, at one mean-value k-point, away from Γ, VASP relaxed three starting distortions with PBEsol, in which none bound the electron, and then the likeliest of them with r²SCAN+rVV10. In r²SCAN+rVV10, at that k-point, the undistorted cell's lowest empty orbital is 46% on Ga, 40% on As and 15% on In, counting only what lies within spheres about the atoms, which would miss much of it if it is s-like.", "No self-trapped electron was found. From the likeliest starting structure it spread too far to count as localised in both functionals, even when the forces that it exerts on the atoms were artificially increased. So the trapping energy is given as 0. A large polaron, wider than the cell, isn't ruled out.", "The remaining notes are on the crystal's structure and ground state.", "Another structure of this formula, one from Alexandria in space group I-42d, lies 15 meV per atom below the crystal.", "In r²SCAN+rVV10, a gap as narrow as this crystal's is often half the real one, or less."]}, "run_times": {"this_property": ["Our DFT code, r²SCAN single point, 2 runs (4 atoms): 5 s (96 k-points) and 10 s (392 k-points) on 4 vCPUs (AMD EPYC).", "Our DFT code, r²SCAN single point with band energies, 3 runs (4 atoms, 216 k-points): from 6 s (bands at 3 k-points) to 14 s (bands at 138 k-points) on 4 vCPUs (AMD EPYC), summing to 27 s.", "Our DFT code, r²SCAN DFPT Γ-point phonons, permittivity and Born charges with their ground state (4 atoms, 392 k-points, further k-points of its own for the field's response): 38 s on 16 vCPUs (AMD EPYC)."]}}